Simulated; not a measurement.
{"formula": "Sr2FeTiO6", "space_group": "Fm-3m", "property": "altermagnetism and spin splitting", "method": {"name": "r²SCAN+U (U = 2.5 eV on Fe and 1.4 eV on Ti)", "program": "dft", "known_error": "Its classing of a given order agreed with a second analysis for all 137 antiferromagnets in our tests, so it is as sure as the calculated order and structure."}, "notes": ["The remaining notes are on the crystal's structure and ground state.", "r²SCAN+U can choose the wrong magnetic order, or give one to a crystal that really has none."], "caution": "The crystal's structure or ground state is in some doubt; see the notes after the results.", "values": {"is_altermagnet": false, "largest_spin_moment_within_a_sphere_μB": 3.55}, "structure": {"cell": {"a": 7.771}, "sites": [["Sr", "8c", 0.25, 0.25, 0.25], ["Fe", "4a", 0, 0, 0], ["Ti", "4b", 0.5, 0.5, 0.5], ["O", "24e", 0.2495, 0, 0]], "relaxed_in": "r²SCAN+U (U = 2.5 eV on Fe and 1.4 eV on Ti)", "starting_structure": "a calculated one from the Materials Project"}, "ground_state": {"method": "r²SCAN+U", "program": "dft", "energy_above_hull_meV_per_atom": 36, "magnetic_order": "antiferromagnetic"}, "notes_on_the_results": {"notes": ["In the calculated order, spins are opposed in 2/3 of the Fe–Fe pairs at 5.49 Å and in none at 7.77 Å. The real crystal's pattern can be another.", "It isn't an altermagnet, since a translation takes one spin's atoms to the other's, which makes the two spins' bands the same at every k-point. None of the orders that were searched is one.", "The remaining notes are on the crystal's structure and ground state.", "Another structure of this formula, one from the Materials Project in space group P4/mmm, lies 26 meV per atom below the crystal.", "The Fe ions lie on a symmetry axis and, by a rough count from the net moment, may have their d level partly filled, and no run started from a Jahn–Teller distortion that alternates from ion to ion. So r²SCAN+U could have missed a gap that needs such a distortion, or an order of the orbitals or charges.", "The crystal comes out as a metal with its U, which suits insulators: a U favours moments, and an order of charges or orbitals that would open a gap can be missed."]}}